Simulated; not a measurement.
{"formula": "Ca3SiO", "space_group": "Pnma", "property": "point defect", "of": {"defect": "N on Si's site"}, "method": {"name": "r²SCAN supercell at one k-point, searched from several starting structures in PBEsol, corrected for its size, and set against HSE06's band edges", "program": "VASP 6.6.1, with our DFT code for the band edges and the permittivity, and pydefect 0.10.1 for the correction", "known_error": "Twenty donors' levels were 0.15 eV from measured ones on average, but the seven deeper than 0.1 eV were 0.4 off and the worst 1.4; formation energies were 0.5 eV off for Schottky and Frenkel pairs, nearly all in halides, and a like calculation of neutral oxygen vacancies was 0.8 eV off."}, "notes": ["N₂ and O₂ are taken as no richer than at 1000 K and 1 bar, and all else is at 0 K.", "Only the nearest neighbours are listed, so longer bonds may be left out."], "caution": "Some of these results are doubtful; see the notes after them.", "values": {"host_band_gap_eV": 0.61, "stable_charges": [1, 0], "transition_levels": [{"charges": "+1/0", "above_valence_band_eV": 0.43, "below_conduction_band_eV": 0.19}], "formation_energy_with_fermi_level_at_valence_band_top_eV": {"+1": 2.09, "0": 2.52, "-1": 3.39}, "formation_energy_with_fermi_level_in_mid_gap_eV": 2.4, "growth_for_these_energies": {"favours_the_defect": "most", "chemical_potentials_from_elements_at_0_K_eV": {"N": -2.69, "Si": -1.76}, "in_equilibrium_with": ["solid CaO from the Materials Project", "solid Ca₂N from the Materials Project"]}, "unpaired_electrons": {"+1": 0, "0": 1}, "capture_of_a_carrier": {"charge_before": 0, "captures": "hole", "zero_phonon_line_eV": 0.43, "relaxation_energy_eV": 0.3, "mean_phonon_energy_meV": null, "huang_rhys_factor": null, "classical_barrier_to_nonradiative_capture_eV": null, "emission_peak_if_radiative_eV": null, "emission_width_at_300_K_eV": null}}, "structure": {"cell": {"a": 6.638, "b": 9.396, "c": 6.656}, "sites": [["Ca", "4c", -0.0016, 0.25, 0.035], ["Ca", "8d", 0.2366, 0.5177, 0.2634], ["Si", "4c", 0.0055, 0.25, 0.5009], ["O", "4a", 0, 0, 0]], "relaxed_in": "r²SCAN", "starting_structure": "a measured one from the Crystallography Open Database"}, "ground_state": {"method": "r²SCAN", "program": "our DFT code", "energy_above_hull_meV_per_atom": 0, "magnetic_order": "none"}, "notes_on_the_results": {"notes": ["Charges from +1 to −1 were calculated, in a supercell of 80 atoms whose images lie 13.3 Å apart. There, at one mean-value k-point, away from Γ, VASP relaxed eleven defect structures with PBEsol, and then, with r²SCAN, the best at each charge that the defect held. A relaxation stops, often at its first step in the second functional, once it is predicted to gain under 4 meV more in the first or 8 meV in the second, and that gain is counted. One that runs out of steps may have up to 50 meV left. The size correction (after Kumagai and Oba) uses a static permittivity of 28 to 32 by axis, from our DFT code's perturbation theory with r²SCAN. That functional gives this crystal a direct gap of only 0.33 eV, so the permittivity is a rough one, from a coarse k-mesh that avoids the points of high symmetry.", "Aligned by the mean electrostatic potential, HSE06's valence-band top lies 0.17 eV below r²SCAN's, and its conduction-band bottom 0.11 eV above r²SCAN's, whose gap is 0.33 eV with the supercell's settings. Unless it is said below, a deep level stays put while those edges move, so its depth changes by that edge's shift.", "No negative state was found to be stable in the gap (though the crossing (0/−1) lies only 0.25 eV inside the conduction band).", "At a charge of +1, it has 6 Ca at 2.43 to 3.12 Å, where Si had 12 Ca at 3.10 to 3.56 Å (of which 6 Ca are now 3.90 to 4.36 Å away), and lies 1.0 Å off the site. At a charge of 0, with one unpaired electron and 42% of the atoms' spin on one N, it has 5 Ca at 2.38 to 2.41 Å, where Si had 12 Ca at 3.10 to 3.56 Å (of which 7 Ca are now 3.66 to 4.74 Å away), and lies 1.4 Å off the site.", "At a charge of 0 the defect can capture a hole from the valence-band top, which frees 0.43 eV. The atoms then rearrange, by 13.2 amu^½ Å in mass-weighted distance, and give 0.30 eV to phonons, so the emission peaks at 0.13 eV. Of that relaxation, 0.08 eV is the correction for the cell's size, mostly for the ions' polarisation beyond it. The motion and its forces are only those within the cell. An atom moves by 1.5 Å or more, so that distance is too long if a like site lies nearer. By the forces that set off that motion, the phonons' mean energy is 36 meV, and so the Huang–Rhys factor is 8.4. That makes the band 0.25 eV wide at half its height in the cold, and 0.32 eV at 300 K. The two states' parabolas cross 0.01 eV up, which is the classical barrier to capture without light. Any error in HSE06's gap passes into these energies. One pair of parabolas doesn't describe so long a move, so the phonons' energy, the Huang–Rhys factor and the barrier can't be trusted. By these energies so much of what the capture frees goes to phonons that it would hardly give light, so its peak and width are only for information. In our tests in GaN, this method's emission peaks were 0.15 to 0.9 eV too low.", "The remaining notes are on the crystal's structure and ground state.", "In r²SCAN, a gap as narrow as this crystal's is often half the real one, or less."]}, "run_times": {"this_property": ["Our DFT code, r²SCAN single point (20 atoms, 24 k-points): 11 s on 4 vCPUs (AMD EPYC).", "Our DFT code, HSE06 single point (20 atoms, 32 k-points): 1.8 min on 16 vCPUs (AMD EPYC).", "Our DFT code, r²SCAN single point with band energies (20 atoms, 54 k-points, bands at 4 k-points): 20 s on 4 vCPUs (AMD EPYC).", "Our DFT code, r²SCAN DFPT permittivity and Born charges with their ground state (20 atoms, 24 k-points): 2.4 min on 16 vCPUs (AMD EPYC).", "Our DFT code, r²SCAN DFPT Γ-point phonons with their ground state (20 atoms, 24 k-points): 23 min on 16 vCPUs (AMD EPYC).", "pydefect, finite-size charge corrections, 12 runs: 2 to 4 s each on 4 vCPUs, summing to 32 s.", "Its runs, timed or not, include those on the perfect crystal, and any on an element, but not those behind its hull of competing phases."]}}